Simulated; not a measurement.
{"formula": "GaTi4Se8", "space_group": "R-3m", "property": "Bader charges", "method": {"name": "r²SCAN, with Bader's analysis of the density", "program": "our DFT code", "known_error": "In our tests on over 100 crystals, our DFT code's and VASP's mean charges of an element differed by 0.01 e in the median, and by about 0.3 e at most, in perchlorates, where our DFT code's match a calculation with all the electrons."}, "notes": ["A Bader charge is not an oxidation state: in a salt it's usually smaller, and in an alloy it also counts how the atoms share the space.", "Our own script averages the atoms' charges, and gives any maximum of the density on a bond between two like atoms of a non-metal or metalloid to those atoms.", "Electrons between the atoms, as in an electride, count as an atom's unless the density has a maximum there."], "caution": "The crystal's structure or ground state is in some doubt; see the notes after the results.", "values": {"mean_charges_e": {"Ga": 0.81, "Ti": 1.68, "Se": -0.94}, "mean_basin_volumes_Å3": {"Ga": 16.9, "Ti": 9.8, "Se": 30.5}}, "structure": {"cell": {"a": 7.15, "c": 20.343}, "sites": [["Ga", "3a", 0, 0, 0], ["Ti", "3b", 0, 0, 0.5], ["Ti", "9d", 0.5, 0, 0.5], ["Se", "6c", 0, 0, 0.2409], ["Se", "18h", 0.1668, 0.8332, 0.5756]], "relaxed_in": "r²SCAN", "starting_structure": "a calculated one from the Alexandria database"}, "ground_state": {"method": "r²SCAN", "program": "our DFT code", "energy_above_hull_meV_per_atom": 41, "magnetic_order": "ferromagnetic", "kind_of_order_is_decided_in_this_method": false}, "notes_on_the_results": {"notes": ["The remaining notes are on the crystal's structure and ground state.", "Another structure of this formula, one built by analogy with a form of GaTi₄S₈, in space group F-43m, lies 41 meV per atom below the crystal.", "The magnetic order is undecided, since the lowest states are too close to rank with confidence. DFT often gives a metal weak moments that the real one lacks, so this one's may not be real."]}, "run_times": {"this_property": ["Our DFT code, r²SCAN single point with Bader charges (13 atoms, 400 k-points, spin-polarised): 65 s on 16 vCPUs (Intel Xeon)."]}}